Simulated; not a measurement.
{"formula": "C11H19NO", "space_group": "P-1", "property": "electric field gradients and quadrupole couplings", "method": {"name": "r²SCAN+rVV10", "program": "dft", "known_error": "In our tests on 74 crystals, 83 quadrupole couplings of various elements lay typically 10% from the measured ones, and within 25% four times in five, though small ones can be far off."}, "notes": ["The gradients are for atoms at rest. Vzz is the tensor's principal value of largest size. A coupling is the size of eQVzz/h, for the isotope's tabulated quadrupole moment Q (Stone, IAEA, INDC(NDS)-0833, 2021). A site's number counts its element's sites in the structure's order.", "Our tests had no ²H, and no ¹⁴N in a molecule. Where water or a CH₃, NH₃ or NH₄ group turns, a measured coupling is an average, and can be far smaller.", "The remaining notes are on the crystal's structure and ground state.", "In a crystal of molecules, the gap in r²SCAN+rVV10 was typically 35 to 45% narrower than by G₀W₀ in our tests."], "caution": "Some of these results are doubtful; see the notes after them.", "values": {"sites": {"C1": {"Vzz_1e21_V_per_m2": -0.4, "asymmetry": 0.29}, "C2": {"Vzz_1e21_V_per_m2": -0.2, "asymmetry": 0.75}, "C3": {"Vzz_1e21_V_per_m2": 4.38, "asymmetry": 0.37}, "C4": {"Vzz_1e21_V_per_m2": 0.39, "asymmetry": 0.18}, "C5": {"Vzz_1e21_V_per_m2": 0.119, "asymmetry": 0.59}, "C6": {"Vzz_1e21_V_per_m2": 3.75, "asymmetry": 0.7}, "C7": {"Vzz_1e21_V_per_m2": 0.53, "asymmetry": 0.27}, "C8": {"Vzz_1e21_V_per_m2": 0.36, "asymmetry": 0.61}, "C9": {"Vzz_1e21_V_per_m2": 2.82, "asymmetry": 0.26}, "C10": {"Vzz_1e21_V_per_m2": 0.84, "asymmetry": 0.86}, "C11": {"Vzz_1e21_V_per_m2": 0.71, "asymmetry": 0.64}, "H1": {"Vzz_1e21_V_per_m2": 2.63, "asymmetry": 0.03, "isotope": "2H", "quadrupole_coupling_size_MHz": 0.182, "highest_NQR_line_MHz": 0.138}, "H2": {"Vzz_1e21_V_per_m2": 2.96, "asymmetry": 0.1, "isotope": "2H", "quadrupole_coupling_size_MHz": 0.204, "highest_NQR_line_MHz": 0.158}, "H3": {"Vzz_1e21_V_per_m2": 2.75, "asymmetry": 0.03, "isotope": "2H", "quadrupole_coupling_size_MHz": 0.19, "highest_NQR_line_MHz": 0.144}, "H4": {"Vzz_1e21_V_per_m2": 2.81, "asymmetry": 0.02, "isotope": "2H", "quadrupole_coupling_size_MHz": 0.194, "highest_NQR_line_MHz": 0.147}, "H5": {"Vzz_1e21_V_per_m2": 2.81, "asymmetry": 0.02, "isotope": "2H", "quadrupole_coupling_size_MHz": 0.194, "highest_NQR_line_MHz": 0.147}, "H6": {"Vzz_1e21_V_per_m2": 2.8, "asymmetry": 0.02, "isotope": "2H", "quadrupole_coupling_size_MHz": 0.193, "highest_NQR_line_MHz": 0.146}, "H7": {"Vzz_1e21_V_per_m2": 2.82, "asymmetry": 0.03, "isotope": "2H", "quadrupole_coupling_size_MHz": 0.195, "highest_NQR_line_MHz": 0.147}, "H8": {"Vzz_1e21_V_per_m2": 2.64, "asymmetry": 0.05, "isotope": "2H", "quadrupole_coupling_size_MHz": 0.183, "highest_NQR_line_MHz": 0.139}, "H9": {"Vzz_1e21_V_per_m2": 2.8, "asymmetry": 0.03, "isotope": "2H", "quadrupole_coupling_size_MHz": 0.194, "highest_NQR_line_MHz": 0.146}, "H10": {"Vzz_1e21_V_per_m2": 2.74, "asymmetry": 0.03, "isotope": "2H", "quadrupole_coupling_size_MHz": 0.19, "highest_NQR_line_MHz": 0.144}, "H11": {"Vzz_1e21_V_per_m2": 2.82, "asymmetry": 0.03, "isotope": "2H", "quadrupole_coupling_size_MHz": 0.195, "highest_NQR_line_MHz": 0.148}, "H12": {"Vzz_1e21_V_per_m2": 2.58, "asymmetry": 0.03, "isotope": "2H", "quadrupole_coupling_size_MHz": 0.178, "highest_NQR_line_MHz": 0.135}, "H13": {"Vzz_1e21_V_per_m2": 2.82, "asymmetry": 0.03, "isotope": "2H", "quadrupole_coupling_size_MHz": 0.195, "highest_NQR_line_MHz": 0.147}, "H14": {"Vzz_1e21_V_per_m2": 2.78, "asymmetry": 0.03, "isotope": "2H", "quadrupole_coupling_size_MHz": 0.192, "highest_NQR_line_MHz": 0.146}, "H15": {"Vzz_1e21_V_per_m2": 2.85, "asymmetry": 0.04, "isotope": "2H", "quadrupole_coupling_size_MHz": 0.197, "highest_NQR_line_MHz": 0.149}, "H16": {"Vzz_1e21_V_per_m2": 2.61, "asymmetry": 0.05, "isotope": "2H", "quadrupole_coupling_size_MHz": 0.181, "highest_NQR_line_MHz": 0.138}, "H17": {"Vzz_1e21_V_per_m2": 2.79, "asymmetry": 0.04, "isotope": "2H", "quadrupole_coupling_size_MHz": 0.193, "highest_NQR_line_MHz": 0.146}, "H18": {"Vzz_1e21_V_per_m2": 2.98, "asymmetry": 0.21, "isotope": "2H", "quadrupole_coupling_size_MHz": 0.206, "highest_NQR_line_MHz": 0.165}, "H19": {"Vzz_1e21_V_per_m2": 2.81, "asymmetry": 0.04, "isotope": "2H", "quadrupole_coupling_size_MHz": 0.194, "highest_NQR_line_MHz": 0.147}, "O": {"Vzz_1e21_V_per_m2": -15.6, "asymmetry": 0.25, "isotope": "17O", "quadrupole_coupling_size_MHz": 9.63, "highest_NQR_line_MHz": 2.85}, "N": {"Vzz_1e21_V_per_m2": -6.44, "asymmetry": 0.38, "Vzz_axis": "at 88° to the line to its nearest atom, an H", "isotope": "14N", "quadrupole_coupling_size_MHz": 3.18, "highest_NQR_line_MHz": 2.69}}}, "structure": {"cell": {"a": 7.102, "b": 8.768, "c": 8.812, "alpha": 104.41, "beta": 91, "gamma": 99.17}, "sites": [["C", "2i", 0.0168, 0.0617, 0.3054], ["C", "2i", 0.0247, 0.7063, 0.4682], ["C", "2i", 0.0998, 0.2031, 0.4394], ["C", "2i", 0.191, 0.8187, 0.8518], ["C", "2i", 0.1878, 0.9397, 0.7535], ["C", "2i", 0.2215, 0.7502, 0.4901], ["C", "2i", 0.2241, 0.5792, 0.1277], ["C", "2i", 0.2723, 0.1063, 0.8537], ["C", "2i", 0.2923, 0.5315, 0.2718], ["C", "2i", 0.3086, 0.899, 0.6113], ["C", "2i", 0.4641, 0.4478, 0.2382], ["H", "2i", 0.0223, 0.954, 0.3467], ["H", "2i", 0.0411, 0.3969, 0.623], ["H", "2i", 0.1152, 0.0572, 0.2106], ["H", "2i", 0.1054, 0.8467, 0.9538], ["H", "2i", 0.1074, 0.6473, 0.1533], ["H", "2i", 0.1355, 0.6967, 0.7841], ["H", "2i", 0.1744, 0.4729, 0.0325], ["H", "2i", 0.1771, 0.4509, 0.307], ["H", "2i", 0.1903, 0.14, 0.9571], ["H", "2i", 0.2724, 0.1955, 0.7861], ["H", "2i", 0.337, 0.8213, 0.8945], ["H", "2i", 0.3242, 0.9976, 0.5538], ["H", "2i", 0.3416, 0.6526, 0.0872], ["H", "2i", 0.4198, 0.1096, 0.8943], ["H", "2i", 0.4256, 0.3399, 0.1429], ["H", "2i", 0.4529, 0.8879, 0.648], ["H", "2i", 0.4182, 0.4746, 0.7975], ["H", "2i", 0.487, 0.7074, 0.4361], ["H", "2i", 0.5127, 0.4138, 0.3412], ["O", "2i", 0.2772, 0.2322, 0.4655], ["N", "2i", 0.3448, 0.6714, 0.4041]], "relaxed_in": "r²SCAN+rVV10", "starting_structure": "a measured one from the Crystallography Open Database"}, "ground_state": {"method": "r²SCAN+rVV10", "program": "dft", "energy_above_hull_meV_per_atom": 83, "magnetic_order": "none"}, "notes_on_the_results": {"notes": ["By Löwdin's projections, N's p orbital along the axis of Vzz holds 1.57 electrons, and the two across it 1.24 each on average. These counts move charge from anions to cations, so they compare only between sites with like neighbours, and to about 0.03 electron. In our tests such counts followed large changes of a gradient, but not always those of about 10%.", "Where the asymmetry is near 1, Vzz's sign and axis say little.", "The remaining notes are on the crystal's structure and ground state.", "Its volume ends 7% smaller than in the measured structure from which it began. The calculation leaves out thermal and zero-point expansion."]}, "run_times": {"this_property": ["r²SCAN+rVV10 single point with electric field gradients (64 atoms, 90 k-points): 21 s on 16 vCPUs (Intel Xeon).", "r²SCAN+rVV10 single point (64 atoms, 90 k-points): 38 s on 16 vCPUs (Intel Xeon).", "Together these used 16 vCPU-minutes."]}}